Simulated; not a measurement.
{"formula": "VPS4", "space_group": "P-1", "property": "electric field gradients and quadrupole couplings", "method": {"name": "r²SCAN+rVV10", "program": "dft", "known_error": "In our tests on 74 crystals, none a known magnet or with a U, 83 quadrupole couplings lay typically 10% from the measured ones, but small ones can be far off, and in four salts with nearly degenerate d orbitals Fe's Mössbauer splittings were mostly 1.6 to 3 times too large."}, "notes": ["The gradients are for atoms at rest. Vzz is the tensor's principal value of largest size. A coupling is the size of eQVzz/h, for the isotope's tabulated quadrupole moment Q (Stone, IAEA, INDC(NDS)-0833, 2021). A site's number counts its element's sites in the structure's order.", "The gradients are those of the magnetic state, whose order, uneven filling of the orbitals or slight distortion can give a site a gradient or an asymmetry that the structure's symmetry forbids. Where it makes a site's atoms differ, the largest is given. An NQR line leaves out the hyperfine field of that order, which would split it.", "The remaining notes are on the crystal's structure and ground state.", "Without a U, the gap in r²SCAN+rVV10 of a compound with moments on an open d shell can be several times too narrow.", "r²SCAN+rVV10 can choose the wrong magnetic order, or give one to a crystal that really has none."], "values": {"sites": {"V": {"Vzz_1e21_V_per_m2": -6.04, "asymmetry": 0.31, "Vzz_axis": "towards a neighbouring S", "isotope": "51V", "quadrupole_coupling_size_MHz": 7.59, "highest_NQR_line_MHz": 1.61}, "P": {"Vzz_1e21_V_per_m2": -2.16, "asymmetry": 0.36}, "S1": {"Vzz_1e21_V_per_m2": 14.6, "asymmetry": 0.35, "isotope": "33S", "quadrupole_coupling_size_MHz": 24.6, "highest_NQR_line_MHz": 12.5}, "S2": {"Vzz_1e21_V_per_m2": 14.4, "asymmetry": 0.35, "isotope": "33S", "quadrupole_coupling_size_MHz": 24.1, "highest_NQR_line_MHz": 12.3}, "S3": {"Vzz_1e21_V_per_m2": 16.9, "asymmetry": 0.32, "isotope": "33S", "quadrupole_coupling_size_MHz": 28.4, "highest_NQR_line_MHz": 14.4}, "S4": {"Vzz_1e21_V_per_m2": 14.4, "asymmetry": 0.39, "isotope": "33S", "quadrupole_coupling_size_MHz": 24.2, "highest_NQR_line_MHz": 12.4}}}, "structure": {"cell": {"a": 6.054, "b": 6.278, "c": 6.536, "alpha": 84.45, "beta": 88.09, "gamma": 79.04}, "sites": [["V", "2i", 0.2018, 0.1914, 0.0539], ["P", "2i", 0.3183, 0.7639, 0.8139], ["S", "2i", 0.0654, 0.033, 0.7535], ["S", "2i", 0.1135, 0.5375, 0.8003], ["S", "2i", 0.4016, 0.2668, 0.3576], ["S", "2i", 0.4175, 0.7923, 0.1079]], "relaxed_in": "r²SCAN+rVV10", "starting_structure": "a calculated one from the Alexandria database"}, "ground_state": {"method": "r²SCAN+rVV10", "program": "dft", "energy_above_hull_meV_per_atom": 19, "magnetic_order": "antiferromagnetic"}, "notes_on_the_results": {"notes": ["By Löwdin's projections, V's d orbitals hold 3.64 electrons, and dxy + dx²−y² − (dxz + dyz)/2 − dz² is −0.34, with z along the axis of Vzz. These counts move charge from anions to cations, so they compare only between sites with like neighbours, and to about 0.03 electron. A positive imbalance makes Vzz more positive, but uneven p orbitals, which aren't counted, often outweigh it.", "The remaining notes are on the crystal's structure and ground state.", "The crystal lies 19 meV per atom above another structure of this formula, one built by analogy in space group C2/m."]}, "run_times": {"this_property": ["r²SCAN+rVV10 single point with electric field gradients (24 atoms, 90 k-points, spin-polarised): 92 s on 16 vCPUs (Intel Xeon).", "r²SCAN+rVV10 single point (24 atoms, 90 k-points, spin-polarised): 44 s on 16 vCPUs (AMD EPYC).", "Together these used 36 vCPU-minutes."]}}